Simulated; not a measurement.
{"material": "amorphous La₀.₆Ga₀.₄O₁.₅ on Si", "family": "amorphous insulators on silicon, germanium and other cubic channels", "design": {"channel": "Si", "host": "La", "guest": "Ga", "share": 0.4, "nitrogen": 0}, "what": "one cell of amorphous La₀.₆Ga₀.₄O₁.₅", "formula": "Ga16La24O60", "method": "Quenched from the melt with the learned potential PET-MAD, which also gave the vibrations, and relaxed with its cell in r²SCAN (our DFT code). The gap with vibrations is from one snapshot, so its difference from the gap at rest is noisy. A gap is at Γ. It passes over one filled level for every 20 anions, and up to as many empty ones that are spread over fewer than ten atoms. The optical permittivity is from r²SCAN in VASP.", "check_against_measurements": {"summary": "This method failed its check, against internal photoemission from one group on 12 channels and photoemission from seven groups on silicon. Between channels, a change in the insulator's conduction edge over the channel's valence edge was 0.68 eV off (root mean square), where 0.5 was allowed and predicting no change gives 0.70. A change of insulator was 0.69 eV off for electrons, against 0.64, and 0.87 for holes, against 0.92. Without silica, both were about twice as far off as predicting no change. Against internal photoemission, the conduction edges of insulators other than silica lay 0.5 eV too low on silicon, on average, and 0.5 eV too high on germanium. Barriers for holes were 0.7 eV too high on average, and Al₂O₃'s and HfO₂'s on silicon 0.9 to 2.3 eV too high. Nine of the alloy channels weren't compared, SiGe among them. The channel's gap, which the barrier for electrons subtracts, is unchecked, as are the density, the permittivity and the bonds.", "properties": {}}, "caveats": ["By our own rule, a cell is partly crystallised if its cations' strongest Bragg peak is over half a perfect crystal's. Glassy ones have 0.15 to 0.4 of it, and some lie between.", "The hybrid's gaps of these glasses can miss those of real films by about 2 eV either way. Silica's is 9.9 eV against a measured 8.9 (Afanas'ev and Stesmans, 2000)."], "quench_ps": 14.1, "partly_crystallised": false, "density_g_cm3": 5.564, "optical_permittivity_zz": 3.756, "gap_ev": {"r2scan": 3.613, "hse06": 4.618, "dielectric_dependent_pbe0": 5.498, "dielectric_dependent_pbe0_with_vibrations": 5.373}, "cations": {"Ga": {"anions_around": 4.062, "median_bond_angstrom": 1.853}, "La": {"anions_around": 6.375, "median_bond_angstrom": 2.478}}, "largest_force_left_ev_angstrom": 0.039, "structure_from_learned_potential": {"lattice_angstrom": [[11.693, 0.0, 0.0], [0.0, 11.693, 0.0], [0.0, 0.0, 11.693]], "sites_fractional": [["O", 0.2466, 0.2865, 0.3813], ["Ga", 0.975, 0.1305, 0.9665], ["La", 0.1488, 0.1863, 0.2377], ["Ga", 0.4258, 0.4687, 0.9366], ["O", 0.8044, 0.6049, 0.2429], ["O", 0.0331, 0.8376, 0.2308], ["O", 0.8691, 0.9136, 0.7758], ["Ga", 0.8849, 0.3484, 0.0661], ["Ga", 0.7305, 0.6032, 0.8489], ["La", 0.9519, 0.3779, 0.7423], ["O", 0.7636, 0.3643, 0.6836], ["O", 0.3046, 0.4954, 0.5493], ["Ga", 0.9425, 0.57, 0.9593], ["La", 0.2494, 0.9351, 0.7032], ["O", 0.5235, 0.2855, 0.68], ["O", 0.8786, 0.5765, 0.807], ["O", 0.9822, 0.7217, 0.9893], ["O", 0.353, 0.0897, 0.6034], ["La", 0.6208, 0.461, 0.6086], ["O", 0.8989, 0.7714, 0.5957], ["La", 0.4586, 0.1596, 0.124], ["Ga", 0.6769, 0.0548, 0.3546], ["O", 0.0539, 0.6824, 0.4297], ["O", 0.3012, 0.7326, 0.667], ["O", 0.385, 0.602, 0.8654], ["La", 0.6648, 0.278, 0.8442], ["O", 0.6242, 0.4765, 0.3774], ["La", 0.3135, 0.2536, 0.7187], ["O", 0.0099, 0.0845, 0.3458], ["Ga", 0.7383, 0.6827, 0.1187], ["O", 0.768, 0.1812, 0.4012], ["O", 0.0125, 0.2517, 0.0662], ["La", 0.0114, 0.6209, 0.2356], ["O", 0.9547, 0.2895, 0.5095], ["O", 0.8019, 0.9553, 0.3556], ["O", 0.3034, 0.3912, 0.8684], ["O", 0.838, 0.3465, 0.9173], ["Ga", 0.3236, 0.6144, 0.1697], ["O", 0.3426, 0.7691, 0.161], ["O", 0.596, 0.0326, 0.217], ["O", 0.973, 0.4802, 0.0837], ["La", 0.2851, 0.7005, 0.4744], ["La", 0.7114, 0.9453, 0.9267], ["O", 0.1727, 0.6113, 0.1173], ["La", 0.5292, 0.8327, 0.189], ["O", 0.6478, 0.7536, 0.3652], ["Ga", 0.4508, 0.9695, 0.9177], ["O", 0.4429, 0.931, 0.7643], ["O", 0.538, 0.8506, 0.9739], ["Ga", 0.5686, 0.7854, 0.495], ["O", 0.7084, 0.755, 0.8007], ["O", 0.0394, 0.5569, 0.6324], ["La", 0.4927, 0.7263, 0.7678], ["O", 0.5389, 0.3658, 0.9752], ["O", 0.77, 0.5831, 0.0014], ["O", 0.5485, 0.0954, 0.9294], ["O", 0.5419, 0.6551, 0.5798], ["O", 0.4334, 0.8334, 0.4274], ["O", 0.331, 0.9845, 0.0166], ["Ga", 0.9441, 0.6305, 0.5341], ["O", 0.308, 0.078, 0.243], ["O", 0.9299, 0.04, 0.5775], ["O", 0.7291, 0.0965, 0.7549], ["O", 0.3314, 0.5674, 0.32], ["O", 0.2586, 0.2259, 0.0621], ["La", 0.2303, 0.5443, 0.7389], ["La", 0.1738, 0.4183, 0.0271], ["La", 0.3544, 0.0184, 0.4187], ["La", 0.8267, 0.3733, 0.3637], ["O", 0.6454, 0.8803, 0.6006], ["Ga", 0.7734, 0.8292, 0.6726], ["La", 0.8878, 0.9651, 0.1849], ["O", 0.5866, 0.6483, 0.1488], ["Ga", 0.8817, 0.0664, 0.7247], ["O", 0.0804, 0.5126, 0.8777], ["Ga", 0.2253, 0.0968, 0.9762], ["O", 0.1493, 0.3495, 0.6779], ["O", 0.9746, 0.1581, 0.8116], ["Ga", 0.7085, 0.613, 0.3708], ["La", 0.603, 0.4479, 0.1484], ["O", 0.8107, 0.5606, 0.4865], ["La", 0.4079, 0.4026, 0.3875], ["O", 0.7735, 0.3396, 0.1724], ["O", 0.1599, 0.8327, 0.8562], ["O", 0.494, 0.3086, 0.2388], ["O", 0.2406, 0.1041, 0.8229], ["O", 0.6067, 0.5304, 0.7948], ["O", 0.01, 0.4362, 0.3201], ["La", 0.558, 0.0742, 0.6432], ["O", 0.7519, 0.8362, 0.1023], ["O", 0.841, 0.0653, 0.0141], ["O", 0.196, 0.8991, 0.5015], ["La", 0.1203, 0.4041, 0.4851], ["La", 0.1709, 0.8252, 0.0582], ["Ga", 0.9124, 0.1447, 0.4609], ["O", 0.0885, 0.0338, 0.0326], ["La", 0.0059, 0.8906, 0.4393], ["O", 0.3781, 0.4898, 0.0898], ["O", 0.5527, 0.0629, 0.4521], ["La", 0.0007, 0.7505, 0.7951]]}, "structure_after_r2scan": {"lattice_angstrom": [[11.628, -0.146, -0.019], [-0.146, 11.75, -0.095], [-0.019, -0.095, 11.819]], "sites_fractional": [["O", 0.2397, 0.2995, 0.3659], ["Ga", 0.9773, 0.1309, 0.9669], ["La", 0.1511, 0.18, 0.2332], ["Ga", 0.4271, 0.4717, 0.9391], ["O", 0.8057, 0.6165, 0.2425], ["O", 0.0355, 0.8384, 0.2283], ["O", 0.8686, 0.9172, 0.7743], ["Ga", 0.8852, 0.3469, 0.0669], ["Ga", 0.7327, 0.6006, 0.849], ["La", 0.9509, 0.3758, 0.7419], ["O", 0.7612, 0.3696, 0.6839], ["O", 0.305, 0.4958, 0.546], ["Ga", 0.9465, 0.5656, 0.9588], ["La", 0.2539, 0.9312, 0.7049], ["O", 0.5209, 0.2821, 0.683], ["O", 0.8811, 0.5736, 0.8077], ["O", 0.9866, 0.7185, 0.9888], ["O", 0.3542, 0.087, 0.601], ["La", 0.6177, 0.4623, 0.6098], ["O", 0.8981, 0.7704, 0.5973], ["La", 0.4606, 0.1562, 0.1284], ["Ga", 0.6783, 0.047, 0.3536], ["O", 0.05, 0.6873, 0.43], ["O", 0.3015, 0.7288, 0.6734], ["O", 0.386, 0.6033, 0.8704], ["La", 0.6604, 0.2814, 0.8436], ["O", 0.6232, 0.4793, 0.3711], ["La", 0.3127, 0.2514, 0.7171], ["O", 0.0123, 0.0852, 0.3492], ["Ga", 0.7431, 0.6841, 0.1141], ["O", 0.7694, 0.1757, 0.3974], ["O", 0.0142, 0.253, 0.0672], ["La", 0.0135, 0.6203, 0.2374], ["O", 0.9497, 0.2896, 0.5123], ["O", 0.8029, 0.9497, 0.3522], ["O", 0.3051, 0.3904, 0.8684], ["O", 0.8384, 0.344, 0.919], ["Ga", 0.321, 0.6195, 0.1671], ["O", 0.3443, 0.7732, 0.1565], ["O", 0.5956, 0.0279, 0.2173], ["O", 0.974, 0.48, 0.0844], ["La", 0.2733, 0.6976, 0.4814], ["La", 0.7131, 0.9498, 0.9239], ["O", 0.1715, 0.612, 0.1122], ["La", 0.5339, 0.8305, 0.1804], ["O", 0.6382, 0.7505, 0.3663], ["Ga", 0.4536, 0.9726, 0.9177], ["O", 0.4486, 0.9327, 0.7656], ["O", 0.5385, 0.8533, 0.9706], ["Ga", 0.5664, 0.7818, 0.4993], ["O", 0.7139, 0.7522, 0.802], ["O", 0.042, 0.558, 0.6284], ["La", 0.4947, 0.7259, 0.7714], ["O", 0.5396, 0.371, 0.9757], ["O", 0.7727, 0.5813, 1.0], ["O", 0.5533, 0.0983, 0.9358], ["O", 0.55, 0.6535, 0.587], ["O", 0.4261, 0.8278, 0.4467], ["O", 0.333, 0.9863, 0.0148], ["Ga", 0.9437, 0.6303, 0.5347], ["O", 0.3102, 0.0757, 0.2464], ["O", 0.9267, 0.0419, 0.5769], ["O", 0.7294, 0.0999, 0.7552], ["O", 0.3181, 0.5785, 0.3174], ["O", 0.2625, 0.2245, 0.0618], ["La", 0.2303, 0.5411, 0.7405], ["La", 0.1754, 0.4156, 0.0261], ["La", 0.3533, 0.0088, 0.4195], ["La", 0.8205, 0.372, 0.368], ["O", 0.6463, 0.8789, 0.6037], ["Ga", 0.7727, 0.8268, 0.6731], ["La", 0.8912, 0.9626, 0.1834], ["O", 0.5898, 0.6479, 0.1415], ["Ga", 0.8816, 0.0685, 0.7237], ["O", 0.0796, 0.503, 0.8777], ["Ga", 0.2281, 0.0959, 0.9744], ["O", 0.1502, 0.3495, 0.676], ["O", 0.9765, 0.1594, 0.814], ["Ga", 0.7088, 0.6165, 0.3695], ["La", 0.6075, 0.449, 0.1467], ["O", 0.8072, 0.5628, 0.4853], ["La", 0.4031, 0.4165, 0.3744], ["O", 0.7755, 0.3411, 0.1746], ["O", 0.1569, 0.8364, 0.8552], ["O", 0.4924, 0.3121, 0.2359], ["O", 0.2459, 0.1027, 0.8232], ["O", 0.6048, 0.529, 0.7958], ["O", 0.9991, 0.4454, 0.3307], ["La", 0.5596, 0.0722, 0.6401], ["O", 0.7542, 0.8369, 0.0954], ["O", 0.8439, 0.0645, 0.0174], ["O", 0.1906, 0.8966, 0.508], ["La", 0.1179, 0.4022, 0.4848], ["La", 0.1698, 0.8251, 0.0562], ["Ga", 0.9126, 0.144, 0.4608], ["O", 0.0896, 0.0348, 0.0318], ["La", 0.0018, 0.8911, 0.4408], ["O", 0.3779, 0.4935, 0.092], ["O", 0.5547, 0.0515, 0.4511], ["La", 0.9943, 0.7538, 0.7982]]}, "run_times": ["r²SCAN and HSE06 on the channel's crystal in our DFT code (8 atoms): 26 s on 16 vCPUs (Intel Xeon).", "melt, quench and vibrations of the glass with PET-MAD, 6 runs (100 atoms): 925 to 2,149 s each on 4 vCPUs (AMD EPYC, Intel Xeon).", "r²SCAN relaxation of the glass in our DFT code, 6 runs (100 atoms): 144 to 600 s each on 16 vCPUs (AMD EPYC).", "levels of the glass in our DFT code, once with HSE06 and twice with dielectric-dependent PBE0, 6 runs (100 atoms): 343 to 1,923 s each on 16 vCPUs (AMD EPYC, Intel Xeon).", "melt and quench of the insulator on the channel with PET-MAD, 10 runs (214 atoms): 985 to 3,556 s each on 16 vCPUs (AMD EPYC).", "r²SCAN relaxation of the stack in our DFT code, 10 runs (214 atoms): 149 to 768 s each on 16 vCPUs (AMD EPYC, Intel Xeon)."]}